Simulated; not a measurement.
{"formula": "La8IrPt2C", "space_group": "P2/m", "property": "plasma frequency and Fermi velocity", "method": {"name": "r²SCAN", "program": "The DFT code and BoltzTraP2 26.3.1", "known_error": "In our tests on 28 metals, its plasma frequencies missed the measured ones by 13% in the median and were mostly too high, most of all in the magnets Fe and FeSn, at 1.7 and 2.6 times the measured."}, "notes": ["BoltzTraP2 interpolated the bands from 3032 irreducible k-points. The sums over the Fermi surface are at 300 K, without spin–orbit coupling. The plasma frequency is Drude's, unscreened. All electrons are taken to have one mean free path λ, which isn't calculated. Correlations that make electrons heavier are left out."], "structure": {"cell": {"a": 6.764, "b": 8.347, "c": 6.907, "beta": 91.3}, "sites": [["La", "2m", 0.2774, 0, 0.3242], ["La", "2n", 0.2648, 0.5, 0.2982], ["La", "4o", 0.2067, 0.2695, 0.8343], ["Ir", "1a", 0, 0, 0], ["Pt", "2l", 0.5, 0.2574, 0.5], ["C", "1b", 0, 0.5, 0]], "relaxed_in": "r²SCAN", "starting_structure": "a calculated one from the Alexandria database"}, "values": {"plasma_frequency_eV": 1.85, "rms_fermi_velocity_1e5_m_per_s": 2.11, "resistivity_times_mean_free_path_1e-16_ohm_m2": 32.8, "lowest_plasma_frequency_eV": 1.5, "highest_plasma_frequency_eV": 2.09, "resistivity_times_mean_free_path_along_best_axis_1e-16_ohm_m2": 28.2, "resistivity_times_mean_free_path_along_worst_axis_1e-16_ohm_m2": 44.1}, "ground_state": {"method": "r²SCAN", "program": "dft", "energy_above_hull_meV_per_atom": 84, "magnetic_order": "none"}, "notes_on_the_results": {"notes": ["The plasma frequency is 2.09 eV at 5° from [10−1], 1.92 at 4° from [101] and 1.50 along b, with a root mean square of 1.85. On their own k-mesh, these sums have 0.96 states per eV and atom at the Fermi level.", "The resistivity times λ is 28.2 × 10⁻¹⁶ Ω m² at 12° from [10−1], 30.2 at 11° from [101] and 44.1 along b, with a harmonic mean of 32.8."]}, "run_times": {"this_property": ["r²SCAN single point with band energies, 11 runs (12 atoms, 108 k-points): from 31 s (bands at 65 k-points) to 93 s (bands at 1,011 k-points) on 16 vCPUs, summing to 10 min.", "BoltzTraP2, band interpolation and Boltzmann transport, 5 runs (12 atoms): from 3 s (9 bands, 65 irreducible k-points) to 48 s (10 bands, 3,032 irreducible k-points) on 4 vCPUs (AMD EPYC), summing to 64 s.", "Together these used 2.9 vCPU-hours."]}}